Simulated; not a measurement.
{"formula": "SrAg2TeSe4", "space_group": "Imma", "property": "Bader charges", "method": {"name": "r²SCAN+rVV10, with Bader's analysis of the density", "program": "our DFT code", "known_error": "In our tests on over 100 crystals, our DFT code's and VASP's mean charges of an element differed by 0.01 e in the median, and by about 0.3 e at most, in perchlorates, where our DFT code's match a calculation with all the electrons."}, "notes": ["Sites are numbered by element in the order of the structure's list, and are given only where an element's atoms differ by 0.05 e or more.", "A Bader charge is not an oxidation state: in a salt it's usually smaller, and in an alloy it also counts how the atoms share the space.", "Our own script averages the atoms' charges, and gives any maximum of the density on a bond between two like atoms of a non-metal or metalloid to those atoms.", "Electrons between the atoms, as in an electride, count as an atom's unless the density has a maximum there.", "The values leave out spin–orbit coupling.", "The remaining notes are on the crystal's structure and ground state.", "r²SCAN+rVV10 puts Cu's and Ag's filled d levels too high, so such a compound's gap is typically 0.6 to 1.1 eV too narrow, and can close."], "structure": {"cell": {"a": 8.051, "b": 8.218, "c": 11.893}, "sites": [["Ag", "4a", 0, 0, 0], ["Ag", "4c", 0.25, 0.25, 0.25], ["Sr", "4b", 0, 0, 0.5], ["Te", "4d", 0.25, 0.25, 0.75], ["Se", "8h", 0, 0.011, 0.2437], ["Se", "8i", 0.2277, 0.25, 0.9871]], "relaxed_in": "r²SCAN+rVV10", "starting_structure": "a calculated one from the Alexandria database"}, "values": {"mean_charges_e": {"Ag": 0.4, "Sr": 1.47, "Te": 0.72, "Se": -0.74}, "charges_of_unlike_sites_e": {"Ag1": 0.42, "Ag2": 0.37, "Se1": -0.64, "Se2": -0.85}, "mean_basin_volumes_Å3": {"Ag": 19.9, "Sr": 18.3, "Te": 24.8, "Se": 28.5}}, "ground_state": {"method": "r²SCAN+rVV10", "program": "our DFT code", "energy_above_hull_meV_per_atom": 110, "magnetic_order": "none"}, "notes_on_the_results": {"notes": ["The remaining notes are on the crystal's structure and ground state.", "The crystal's relaxation began in space group C2/c with 16 atoms in the primitive cell, and ended within 0.03 Å of the higher symmetry of space group Imma."]}, "run_times": {"this_property": ["Our DFT code, r²SCAN+rVV10 single point with Bader charges (16 atoms, 6×6×6 k-mesh): 22 s on 16 vCPUs (Intel Xeon)."]}}